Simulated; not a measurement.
{"material": "amorphous Si₈₁Ca₁₉ oxynitride with 14% N", "nominal_atomic_percent": {"Ca": 7.06, "N": 8.8, "O": 54.05, "Si": 30.09}, "how_its_cells_were_made": "The learned potential PET-MAD-S 1.6 cooled 6 melts of about 99 atoms (starting temperature 4100 to 4400 K) at 91 to 98 K/ps, with its pressure corrected to DFT's, to 45% of their starting temperature, and then to 300 K in a few ps. VASP, in r²SCAN+rVV10 without spin, then relaxed each glass's atoms and volume at 0 K. Springs kept the hot anions from pairing. So fast a quench leaves more disorder than a real glass has, and the composition may really crystallise or unmix.", "cell": "Number 2 of 6. One cell's values scatter about the glass's.", "atoms_in_the_cell": {"Ca": 7, "N": 10, "O": 54, "Si": 31}, "structure": {"method": "A learned potential's quench, last relaxed in r²SCAN+rVV10 by our DFT code.", "cubic_cell_side_angstrom": 11.001, "positions_angstrom": {"Ca": [[9.0, 7.97, 7.68], [2.95, 3.02, 8.46], [0.69, 6.22, 2.63], [4.39, 4.78, 5.99], [1.3, 5.78, 6.66], [3.72, 10.45, 7.72], [0.81, 7.27, 9.9]], "N": [[10.19, 10.59, 3.98], [6.19, 0.15, 10.75], [7.26, 5.67, 0.31], [2.83, 0.9, 6.0], [5.07, 5.33, 1.93], [4.6, 9.06, 0.94], [9.34, 7.37, 10.21], [3.16, 3.28, 1.59], [7.35, 3.89, 2.61], [5.09, 7.21, 4.2]], "O": [[2.02, 3.52, 6.42], [10.85, 6.31, 4.72], [4.91, 3.1, 7.32], [9.88, 3.23, 7.39], [9.95, 4.1, 2.41], [5.83, 0.68, 7.98], [3.14, 5.13, 3.7], [8.41, 4.96, 9.04], [6.5, 1.38, 2.78], [3.12, 7.03, 10.62], [8.18, 7.13, 5.28], [3.85, 9.44, 5.53], [9.1, 8.9, 1.67], [0.25, 7.52, 7.71], [0.84, 5.52, 0.4], [4.41, 0.35, 3.8], [8.56, 2.06, 1.17], [6.14, 1.52, 5.47], [0.42, 2.28, 1.52], [4.65, 3.01, 3.95], [0.03, 10.61, 1.42], [5.29, 9.01, 9.23], [7.34, 6.45, 3.03], [1.84, 9.03, 0.47], [0.81, 9.2, 5.84], [0.06, 4.93, 8.9], [4.82, 6.38, 8.68], [2.48, 5.36, 8.67], [4.18, 4.51, 10.38], [0.61, 0.01, 9.98], [9.63, 5.78, 6.93], [5.53, 8.04, 6.8], [1.59, 3.12, 10.39], [2.98, 7.24, 2.22], [3.83, 1.19, 9.42], [0.29, 1.66, 5.38], [2.05, 2.7, 3.95], [8.9, 4.56, 4.81], [2.02, 10.34, 3.84], [9.05, 0.88, 6.19], [2.05, 9.26, 8.32], [7.48, 2.51, 7.53], [9.44, 1.14, 8.8], [6.38, 5.25, 5.43], [0.26, 8.58, 3.14], [3.2, 6.86, 6.08], [2.33, 0.77, 0.75], [9.19, 10.04, 10.28], [10.43, 9.89, 7.94], [10.07, 3.6, 10.78], [7.11, 8.65, 0.1], [5.8, 2.94, 0.71], [7.21, 7.17, 8.74], [9.09, 2.14, 3.9]], "Si": [[8.04, 6.24, 10.03], [3.25, 3.51, 3.28], [1.83, 2.19, 5.51], [5.71, 7.68, 8.4], [6.86, 5.41, 1.85], [0.64, 9.68, 4.34], [6.74, 6.5, 4.54], [3.28, 8.18, 0.82], [5.36, 0.82, 9.57], [4.34, 7.88, 5.63], [9.41, 6.0, 5.31], [9.9, 1.08, 4.8], [3.64, 5.86, 9.62], [1.91, 2.34, 0.84], [7.04, 2.48, 1.71], [0.46, 4.35, 10.39], [6.03, 2.02, 7.01], [4.59, 4.04, 0.88], [0.77, 9.01, 7.45], [9.65, 4.65, 8.1], [8.96, 1.9, 7.45], [10.21, 9.72, 2.47], [3.26, 10.81, 4.79], [5.45, 1.56, 4.0], [5.76, 9.53, 10.89], [8.7, 8.68, 0.07], [9.95, 2.93, 1.23], [4.16, 6.33, 2.99], [1.28, 10.58, 0.41], [10.17, 10.8, 9.29], [8.76, 3.69, 3.5]]}}, "density": {"method": "The volume that VASP's r²SCAN+rVV10 gave after the learned potential's quench.", "known_error": "It was 4% from the measured density (root mean square) in 45 oxide glasses and dense films.", "g_per_cm3": 2.69}, "thermal_conductivity": {"method": "Calculated by the harmonic theory of Allen and Feldman, in r²SCAN+rVV10 without spin, by our plane-wave PAW DFT code. That relaxed the cell's atoms again at its volume, to 0.003 eV/Å, and found its force constants by perturbation theory, at 500 eV and Γ. They were interpolated to 4×4×4 wavevectors, with the long-ranged forces of the Born charges. A mode's diffusivity sums its couplings to the others by the heat flux, and we gave that sum's delta function a Gaussian's standard deviation of 1.4 meV, which is four spacings of the lower half of the modes. The modes have Bose–Einstein statistics, and the structure is frozen at every temperature. Anharmonicity, the long free paths of sound waves, any electrons' heat and a film's interfaces are left out.", "known_error": "It usually reads low, and it failed its check on films. For about 55 bulk oxide glasses at room temperature, it gave a median 0.8 of the measured value, and 0.65 to 1.1 for eight in ten. About a quarter of those were measured as diffusivities, which we multiplied by our own heat capacities. For 19 oxide and nitride films the median was 0.8 too, but that range was 0.5 to 1.6, and it predicted the changes between one laboratory's films no better than assuming none. In–Zn and In–Ga–Zn oxides read 0.45 to 0.75, and no oxide of Hf or Zr could be checked. Other temperatures are nearly unchecked, and the cold values can be much lower still, as Si₃N₄'s was at 100 K.", "at_300_k_w_per_m_k": 0.953, "along_x_y_and_z_at_300_k_w_per_m_k": [1.01, 0.852, 0.999], "by_temperature_w_per_m_k": {"100 K": 0.453, "150 K": 0.648, "200 K": 0.784, "250 K": 0.881, "300 K": 0.953, "400 K": 1.05, "500 K": 1.11, "600 K": 1.15}}, "dielectric_response": {"method": "Perturbation theory in r²SCAN+rVV10 by our DFT code, on a shifted 2×2×2 mesh, with the ions' part from the harmonic modes at Γ. One soft mode can dominate that part in a cell.", "known_error": "These weren't themselves checked against measurements. In 356 oxide cells both constants were a median 2% above those of a method in VASP, whose static constant erred by about 25% against measured oxides. That one was 1.6 to 1.8 times too high for five of nine films with much La or Zr, and only 0.4 to 0.6 of the four highest measured constants, those of Nb₂O₅, SrTa₂O₆, LaLuO₃ and a bismuth borate.", "electronic_dielectric_constant": 2.7, "static_dielectric_constant": 6.52, "mean_born_charges_e": {"Ca": 2.38, "N": -2.03, "O": -1.76, "Si": 3.19}}, "run_times": ["r²SCAN+rVV10 relaxation, perturbation theory with a field and Allen–Feldman sums in our DFT code (102 atoms): 675 s on 16 vCPUs (AMD EPYC)."]}